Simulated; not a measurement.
{"material": "HfO2 with Sr on 6.25% of the cation sites and Ta on 12.5% of the cation sites, stress-free", "series": ["Fluorite oxides with 2 Sr on cation sites and 4 Ta on cation sites, in a cell of 32 formula units, stress-free: the host changes", "HfO2 with 2 X on cation sites and 4 Ta on cation sites, in a cell of 32 formula units, stress-free: the element X changes", "HfO2 with n Sr on cation sites and 2n Ta on cation sites, in a cell of 32 formula units, stress-free: the number n changes"], "method": "Plane-wave PAW DFT in our DFT code, with static nuclei, in a neutral periodic cell of 32 formula units, Hf26Ta4Sr2O64. Structures were searched with the learned potential PET-MAD, which also proposed the steps, and relaxed on r²SCAN+rVV10's forces at the k-point (¼, ¼, ¼). Values in r²SCAN, PBEsol and LDA are each relaxed again in that functional, on its own lattice, and HSE06's are single points on the r²SCAN+rVV10 structures. Energies, gaps and charges are taken on four k-points that include Γ, after a search for lower electronic states, which also tries spin in the main method, and in the others if the gap is narrow. A gap is between the last filled and the first empty level there, a defect's included. The smooth cutoff is centred at 570 eV, or 510 eV in HSE06. The cell's edges are free and its angles held, but for the monoclinic phase's own. The polar phase's long axis is a, its polar and spacer layers alternate along b, and its polar axis is c. Space groups are those of the pure oxides. Each phase was tested for a plateau by relaxing its atoms further, towards 0.001 eV/Å, and then its cell if they moved, and any fall of over 0.5 meV per formula unit was kept. The cations are in one fixed quasi-random arrangement. Coordinations are Hoppe's effective ones, with their weighted bond lengths. The search for the tetragonal phase leans against forms in which Hf and Zr lose their eighth bond, and of two searches for a sevenfold phase, one that keeps it whole is preferred to one that half collapses. Two cells' levels are lined up by the mean electrostatic potential at their O atoms. There is no vibrational, surface or interface energy.", "known_errors": ["The checks against measurements give mean differences, for r²SCAN+rVV10 unless another method is named. Our marks were set beforehand. A value's is in brackets, and changes between compositions or stresses have to be within 50% of their size, with 80% going the right way.", "The polar phase's lattice constants, against measured ones of HfO2 with Ce, Y or Zr and of ZrO2: 0.6% off on 16 values (mark 1%). This met our marks.", "The HSE06 gap, against a film of Hf0.5Zr0.5O2: 6% too high on 1 value (mark 10%). This met our marks.", "The tetragonal phase's energy over the monoclinic's at 0 K, against the heats of that change in hot HfO2 and ZrO2: 28% too high on 2 values (mark 30%); the change is 98% off. This missed our marks.", "Whether the dopants with which one lab found a high remanent polarisation (Y, La, Sr, Ba, Nd, Sm and Er) favour polar over monoclinic HfO2, at 6.25%, more than those with a low one (Al, Ga, In, Mg, Co and Ni): 42 of 42 pairs go the right way. This met our marks. The order within either group wasn't tested.", "Which way HfO2's phases move with more Y, Sr, Ba, Mg or Ce, against experiment: 5 of 6 go the right way. This met our marks. The wrong one is Mg's.", "Other dopants weren't checked, nor the effects of vacancies or strain.", "VASP's r²SCAN+rVV10 differs by 6% on 23 energies (of 36 meV per formula unit on average).", "In undoped crystals, on 33 energies (of 47 meV per formula unit on average), the differences from the RPA are 6% for r²SCAN+rVV10, 33% for r²SCAN, 13% for PBEsol, 35% for LDA and 50% for HSE06.", "A doped cell's stress-free phases are searched twice, the second time harder. So a lower form may remain.", "Another quasi-random arrangement of the dopants changed 84 energies between phases by 24% on average, and 28 meV per formula unit at most."], "doubts": ["Some of these results are doubtful; see the notes after them."], "energy_over_the_polar_phase_meV_per_formula_unit": {"monoclinic (P2₁/c)": {"r²SCAN+rVV10": -54.8, "r²SCAN": -69.3, "PBEsol": -69.1, "LDA": -58.6, "HSE06": -77.0, "methods_agree_on_the_sign": "yes"}, "antipolar orthorhombic (Pbca)": {"r²SCAN+rVV10": -17.5, "r²SCAN": -11.6, "PBEsol": -13.5, "LDA": -16.3, "HSE06": -7.3, "methods_agree_on_the_sign": "yes"}, "tetragonal (P4₂/nmc)": {"r²SCAN+rVV10": 13.6, "r²SCAN": 16.9, "PBEsol": 12.4, "HSE06": 15.9, "methods_agree_on_the_sign": "yes among these, but there is no value in LDA"}, "non-polar orthorhombic (Pbcn)": {"r²SCAN+rVV10": 23.9, "r²SCAN": -14.1, "PBEsol": 24.0, "HSE06": -29.6, "methods_agree_on_the_sign": "no among these, but there is no value in LDA"}}, "lowest_of_these": {"r²SCAN+rVV10": "monoclinic", "r²SCAN": "monoclinic", "PBEsol": "monoclinic", "LDA": "monoclinic", "HSE06": "monoclinic"}, "r²SCAN+rVV10_over_the_polar_phase_in_two_other_quasi_random_arrangements_searched_once_meV_per_formula_unit": [{"monoclinic": -36.3, "antipolar": -18.4, "tetragonal": 31.3, "Pbcn": 34.7}, {"monoclinic": -20.4, "antipolar": -19.4, "tetragonal": 28.6, "Pbcn": 37.7}], "changes": {"from": "HfO2, stress-free", "the monoclinic (P2₁/c) phase's energy over the polar phase's, in meV per formula unit": {"r²SCAN+rVV10": -10.6, "r²SCAN": -7.6, "PBEsol": -8.3, "LDA": -9.0, "HSE06": -7.7, "methods_agree_on_the_sign": "yes"}, "the antipolar orthorhombic (Pbca) phase's energy over the polar phase's, in meV per formula unit": {"r²SCAN+rVV10": 2.3, "r²SCAN": 4.4, "PBEsol": 3.2, "LDA": 2.3, "HSE06": 6.1, "methods_agree_on_the_sign": "yes"}, "the tetragonal (P4₂/nmc) phase's energy over the polar phase's, in meV per formula unit": {"r²SCAN+rVV10": -67.7, "r²SCAN": -65.8, "PBEsol": -62.9, "HSE06": -61.3, "methods_agree_on_the_sign": "yes among these, but there is no value in LDA"}, "the non-polar orthorhombic (Pbcn) phase's energy over the polar phase's, in meV per formula unit": {"r²SCAN+rVV10": -42.0, "r²SCAN": -34.5, "PBEsol": -38.6, "HSE06": -25.5, "methods_agree_on_the_sign": "yes among these, but there is no value in LDA"}, "the polar phase's gap, in eV": {"r²SCAN+rVV10": -0.91, "r²SCAN": -0.87, "PBEsol": -0.78, "LDA": -0.81, "HSE06": -0.94, "methods_agree_on_the_sign": "yes"}, "the polar phase's last filled and first empty levels, in eV": {"HSE06": [0.12, -0.83]}}, "phases": {"polar orthorhombic (Pca2₁)": {"search": "PET-MAD relaxed 51 starts, of which 51 kept this phase, and r²SCAN+rVV10 refined 2.", "r²SCAN+rVV10": {"a_b_c_A": [5.247, 5.032, 5.088], "volume_per_cation_site_A3": 33.58, "by_element": {"Ta": {"coordination": 6.4, "bond_A": 2.04, "bader_charge_e": 3.03}, "Hf": {"coordination": 6.6, "bond_A": 2.129, "bader_charge_e": 2.73}, "Sr": {"coordination": 6.9, "bond_A": 2.386, "bader_charge_e": 1.59}, "O": {"coordination": 3.2, "bond_A": 2.12, "bader_charge_e": -1.35}}, "mean_anion_shifts_from_fluorite_A": {"tetragonal_along_a": 0.347, "polar_along_c": 0.261, "antipolar_along_c": 0.258}, "rms_shift_from_the_pure_phase_A": 0.16}, "r²SCAN": {"a_b_c_A": [5.269, 5.044, 5.103]}, "PBEsol": {"a_b_c_A": [5.243, 5.032, 5.086]}, "LDA": {"a_b_c_A": [5.192, 4.991, 5.042]}, "gap_eV": {"r²SCAN+rVV10": 4.07, "r²SCAN": 4.11, "PBEsol": 3.6, "LDA": 3.56, "HSE06": 5.2}}, "monoclinic (P2₁/c)": {"search": "PET-MAD relaxed 51 starts, of which 51 kept this phase, and r²SCAN+rVV10 refined 2.", "r²SCAN+rVV10": {"a_b_c_A": [5.262, 5.113, 5.198], "angles_deg": [90.0, 90.0, 99.0], "volume_per_cation_site_A3": 34.54, "by_element": {"Ta": {"coordination": 6.4, "bond_A": 2.034, "bader_charge_e": 3.02}, "Hf": {"coordination": 6.7, "bond_A": 2.126, "bader_charge_e": 2.72}, "Sr": {"coordination": 6.8, "bond_A": 2.373, "bader_charge_e": 1.58}, "O": {"coordination": 3.3, "bond_A": 2.118, "bader_charge_e": -1.34}}}, "r²SCAN": {"a_b_c_A": [5.302, 5.138, 5.198], "angles_deg": [90.0, 90.0, 99.2]}, "PBEsol": {"a_b_c_A": [5.275, 5.12, 5.192], "angles_deg": [90.0, 90.0, 99.4]}, "LDA": {"a_b_c_A": [5.215, 5.071, 5.156], "angles_deg": [90.0, 90.0, 99.3]}, "gap_eV": {"r²SCAN+rVV10": 4.02, "r²SCAN": 4.03, "PBEsol": 3.53, "LDA": 3.5, "HSE06": 5.16}, "last_filled_and_first_empty_levels'_shifts_from_the_polar_phase_eV": {"HSE06": [-0.01, -0.05]}}, "antipolar orthorhombic (Pbca)": {"search": "PET-MAD relaxed 51 starts, of which 51 kept this phase, and r²SCAN+rVV10 refined 2.", "r²SCAN+rVV10": {"a_b_c_A": [5.236, 5.009, 5.067], "volume_per_cation_site_A3": 33.22, "by_element": {"Ta": {"coordination": 6.5, "bond_A": 2.043, "bader_charge_e": 3.03}, "Hf": {"coordination": 6.7, "bond_A": 2.133, "bader_charge_e": 2.73}, "Sr": {"coordination": 6.8, "bond_A": 2.384, "bader_charge_e": 1.58}, "O": {"coordination": 3.3, "bond_A": 2.121, "bader_charge_e": -1.35}}}, "r²SCAN": {"a_b_c_A": [5.246, 5.025, 5.084]}, "PBEsol": {"a_b_c_A": [5.234, 5.009, 5.065]}, "LDA": {"a_b_c_A": [5.192, 4.967, 5.018]}, "gap_eV": {"r²SCAN+rVV10": 3.44, "r²SCAN": 3.45, "PBEsol": 3.01, "LDA": 2.98, "HSE06": 4.56}, "last_filled_and_first_empty_levels'_shifts_from_the_polar_phase_eV": {"HSE06": [0.48, -0.17]}}, "tetragonal (P4₂/nmc)": {"search": "PET-MAD relaxed 67 starts, of which 59 kept this phase, and r²SCAN+rVV10 refined 7.", "r²SCAN+rVV10": {"a_b_c_A": [5.134, 5.087, 5.112], "volume_per_cation_site_A3": 33.38, "by_element": {"Ta": {"coordination": 6.1, "bond_A": 2.013, "bader_charge_e": 3.03}, "Hf": {"coordination": 6.8, "bond_A": 2.139, "bader_charge_e": 2.73}, "Sr": {"coordination": 7.8, "bond_A": 2.44, "bader_charge_e": 1.59}, "O": {"coordination": 3.3, "bond_A": 2.127, "bader_charge_e": -1.35}}, "rms_shift_from_the_pure_phase_A": 0.42, "share_of_Hf_and_Zr_with_eight_bonds_of_those_that_vacancies_allow": 0.38}, "r²SCAN": {"a_b_c_A": [5.155, 5.098, 5.124]}, "PBEsol": {"a_b_c_A": [5.131, 5.085, 5.11]}, "gap_eV": {"r²SCAN+rVV10": 3.92, "r²SCAN": 3.94, "PBEsol": 3.46, "HSE06": 5.06}, "last_filled_and_first_empty_levels'_shifts_from_the_polar_phase_eV": {"HSE06": [0.18, 0.04]}}, "non-polar orthorhombic (Pbcn)": {"search": "PET-MAD relaxed 51 starts, of which 51 kept this phase, and r²SCAN+rVV10 refined 5.", "r²SCAN+rVV10": {"a_b_c_A": [5.647, 4.94, 5.197], "volume_per_cation_site_A3": 36.24, "by_element": {"Ta": {"coordination": 5.6, "bond_A": 1.985, "bader_charge_e": 3.04}, "Hf": {"coordination": 5.8, "bond_A": 2.084, "bader_charge_e": 2.73}, "Sr": {"coordination": 6.5, "bond_A": 2.429, "bader_charge_e": 1.61}, "O": {"coordination": 2.8, "bond_A": 2.07, "bader_charge_e": -1.35}}}, "r²SCAN": {"a_b_c_A": [5.729, 4.921, 5.238]}, "PBEsol": {"a_b_c_A": [5.65, 4.941, 5.194]}, "gap_eV": {"r²SCAN+rVV10": 4.18, "r²SCAN": 4.21, "PBEsol": 3.72, "HSE06": 5.3}, "last_filled_and_first_empty_levels'_shifts_from_the_polar_phase_eV": {"HSE06": [-0.18, -0.08]}}}, "r²SCAN+rVV10_structure_of_the_polar_phase": {"cell_A": [[10.494, 0.0, 0.0], [0.0, 10.063, 0.0], [0.0, 0.0, 10.176]], "fractional_positions": {"Ta": "0.0178 0.0107 0.0028; 0.5190 0.5112 0.5001; 0.4797 0.7408 0.7553; 0.7349 0.5148 0.2439", "Hf": "0.0165 0.0078 0.4982; 0.9854 0.2443 0.2503; 0.9790 0.2435 0.7495; 0.0150 0.5081 0.9988; 0.0173 0.5073 0.5004; 0.9869 0.7411 0.2492; 0.9856 0.7379 0.7479; 0.2383 0.0145 0.2482; 0.2320 0.0057 0.7508; 0.2732 0.2425 0.9927; 0.2618 0.2371 0.5044; 0.2313 0.5017 0.7521; 0.2630 0.7435 0.0069; 0.2638 0.7428 0.5002; 0.5154 0.0120 0.9999; 0.5147 0.0088 0.4965; 0.4820 0.2383 0.7383; 0.4978 0.4963 0.0030; 0.4879 0.7479 0.2548; 0.7358 0.0060 0.2519; 0.7336 0.0071 0.7513; 0.7632 0.2429 0.9950; 0.7662 0.2381 0.4978; 0.7305 0.5071 0.7535; 0.7648 0.7470 0.0022; 0.7685 0.7406 0.5013", "Sr": "0.2438 0.5032 0.2511; 0.4953 0.2493 0.2519", "O": "0.1373 0.1495 0.1213; 0.1152 0.1447 0.3731; 0.1307 0.1417 0.6277; 0.1045 0.1346 0.8753; 0.0549 0.4025 0.1648; 0.1709 0.3993 0.4481; 0.0580 0.4119 0.6838; 0.1724 0.4039 0.9205; 0.1182 0.6593 0.1163; 0.1108 0.6533 0.3841; 0.1370 0.6406 0.6275; 0.1119 0.6448 0.8733; 0.0645 0.9192 0.1735; 0.1810 0.9101 0.4307; 0.0680 0.9051 0.6780; 0.1822 0.9162 0.9369; 0.3738 0.0944 0.1137; 0.3629 0.1043 0.3809; 0.3813 0.0961 0.6246; 0.3665 0.1072 0.8675; 0.3549 0.3672 0.1125; 0.4253 0.3585 0.4544; 0.3082 0.3319 0.6803; 0.4294 0.3493 0.8922; 0.4003 0.6330 0.1162; 0.3849 0.6121 0.3943; 0.3944 0.6045 0.6346; 0.3556 0.6116 0.8752; 0.3120 0.8398 0.1881; 0.4286 0.8455 0.4316; 0.3159 0.8328 0.6863; 0.4319 0.8442 0.9179; 0.6497 0.1306 0.1153; 0.6315 0.1321 0.3855; 0.6324 0.1361 0.6266; 0.6134 0.1468 0.8724; 0.5810 0.4428 0.1762; 0.6763 0.4105 0.4218; 0.5685 0.4097 0.6657; 0.6753 0.4112 0.9279; 0.6484 0.6627 0.1364; 0.6205 0.6372 0.3770; 0.6308 0.6444 0.6261; 0.6017 0.6452 0.8740; 0.5648 0.9134 0.1783; 0.6766 0.8961 0.4231; 0.5621 0.8958 0.6827; 0.6817 0.9078 0.9256; 0.8949 0.1128 0.1181; 0.8701 0.1027 0.3722; 0.8819 0.1058 0.6237; 0.8637 0.1027 0.8761; 0.8067 0.3455 0.1838; 0.9255 0.3416 0.4278; 0.8098 0.3386 0.6798; 0.9232 0.3448 0.9227; 0.8776 0.5996 0.1280; 0.8630 0.6056 0.3718; 0.8826 0.6046 0.6259; 0.8597 0.6156 0.8760; 0.8249 0.8458 0.1745; 0.9296 0.8420 0.4290; 0.8164 0.8407 0.6798; 0.9387 0.8536 0.9323"}}, "notes_on_the_results": {"doubts": ["The cell that is listed as tetragonal is so only on average. It has distorted with the cell's own period, and only 38% of the Hf and Zr that could have eight bonds keep them. An undistorted tetragonal phase would lie higher.", "In LDA, the tetragonal phase distorted past our own limits for counting it as that phase. It ended 0.42 Å rms from the pure tetragonal phase, with 5 atoms over 0.7 Å from its sites, and 17% of the way to the antipolar phase.", "In LDA, the Pbcn phase relaxed to a structure nearer to the polar phase. It ended 0.15 Å rms from the pure polar phase, with 1 atom over 0.7 Å from its sites, and 6% of the way to the antipolar phase."]}, "run_times": ["one phase's search with PET-MAD, and its r²SCAN+rVV10 relaxations in our DFT code, 20 runs (96 atoms): 160 to 902 s each on 8 vCPUs (AMD EPYC, AMD EPYC 9755, Intel Xeon).", "tighter r²SCAN+rVV10 relaxations of the phases in our DFT code, 15 runs (96 atoms): 65 to 164 s each on 8 vCPUs (AMD EPYC 9755, Intel Xeon 6975P-C).", "r²SCAN+rVV10 single points in our DFT code, with a search for lower electronic states and Bader charges (96 atoms): 2,071 s on 8 vCPUs (AMD EPYC 9755).", "the phases, bands and saddle relaxed again in r²SCAN, in our DFT code, with steps from PET-MAD (96 atoms): 2,419 s on 8 vCPUs (AMD EPYC 9755).", "tighter r²SCAN relaxations of the phases in our DFT code (96 atoms): 355 s on 8 vCPUs (AMD EPYC 9755).", "r²SCAN single points in our DFT code, with a search for lower electronic states (96 atoms): 1,105 s on 8 vCPUs (AMD EPYC 9755).", "the phases, bands and saddle relaxed again in PBEsol, in our DFT code, with steps from PET-MAD (96 atoms): 1,926 s on 8 vCPUs (AMD EPYC 9755).", "tighter PBEsol relaxations of the phases in our DFT code (96 atoms): 352 s on 8 vCPUs (AMD EPYC 9755).", "PBEsol single points in our DFT code, with a search for lower electronic states (96 atoms): 252 s on 8 vCPUs (AMD EPYC 9755).", "the phases, bands and saddle relaxed again in LDA, in our DFT code, with steps from PET-MAD (96 atoms): 4,965 s on 8 vCPUs (AMD EPYC 9755).", "tighter LDA relaxations of the phases in our DFT code (96 atoms): 119 s on 8 vCPUs (AMD EPYC 9755).", "LDA single points in our DFT code, with a search for lower electronic states (96 atoms): 170 s on 8 vCPUs (AMD EPYC 9755).", "HSE06 single points in our DFT code, with a search for lower electronic states, 3 runs (96 atoms): 15 to 107 s each on one H100.", "r²SCAN+rVV10 single points in our DFT code, with a search for lower electronic states, 2 runs (96 atoms): 387 to 419 s each on 8 vCPUs (AMD EPYC 9755)."]}